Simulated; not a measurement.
{"formula": "UIr2Ge2", "space_group": "P4/nmm", "property": "relaxed structure and formation energy", "method": {"name": "r²SCAN", "program": "dft", "known_error": "On compounds of Pa to Cm in our tests, with or without rVV10, it missed over 50 measured formation enthalpies by 0.07 to 0.08 eV per atom and 147 volumes by 2.2% on average."}, "notes": ["A learned potential took the relaxation's first steps, and DFT finished it. No distortion of lower symmetry was looked for, except any that an order of spins or orbitals brings, so the crystal may be unstable against one.", "The values with spin–orbit coupling rest on a further run, with no atom moved and the spins started along c. All the others leave it out. With Pa to Cm we haven't tested the coupling's effect on the formation energy, which can differ much between functionals.", "The hull is built from a list of measured and predicted phases of these elements, in the same method. Most of those were relaxed by a learned potential and then loosely by DFT, which in a few left the potential's cell as it was.", "In our tests the cohesive energies of 22 transition metals missed by 0.4 eV per atom on average, and a compound carries its elements' errors in proportion.", "In our tests the cohesive energies of Th to Cm missed by up to 1 eV per atom.", "The states at the Fermi level are averaged over about 0.1 eV.", "A label such as Ir1 counts that element's sites, in the structure's order.", "The formation energy is relative to α-U, fcc Ir and diamond Ge.", "A partly filled 5f shell has several states in r²SCAN, and a calculation can end in one that is up to 0.1 eV per atom above the lowest, with another gap and another ranking of the magnetic orders. In our tests, r²SCAN's volumes for metals with moments on uranium ran from 4% too small to 7% too large.", "The moments on uranium are the spins alone, without the orbital moment, which opposes the spin and is usually as large or larger. The real moments on uranium, and their order, may be quite different, and in many such metals they vanish.", "Uranium has no stable isotope, so this crystal is radioactive.", "DFT can miss strong correlation in the 5f bands of uranium, so the real states at the Fermi level may be quite different.", "r²SCAN can give a metal moments that are too large, or that the real one lacks, and can choose the wrong order."], "values": {"formation_energy_eV_per_atom": -0.65, "energy_above_hull_meV_per_atom": 0, "cohesive_energy_eV_per_atom": 6.14, "band_gap_eV": 0.0, "states_at_fermi_level_per_eV_per_atom": 0.65, "unenhanced_sommerfeld_coefficient_mJ_per_K2_per_mol_of_atoms": 1.53, "density_g_per_cm3": 14.21, "volume_Å3_per_atom": 17.94, "magnetic_order": "antiferromagnetic", "kind_of_order_is_decided_in_this_method": true, "net_moment_μB_per_formula_unit": 0.0, "formation_energy_with_spin_orbit_eV_per_atom": -0.639, "band_gap_with_spin_orbit_eV": 0.0, "states_at_fermi_level_with_spin_orbit_per_eV_per_atom": 0.77, "dimensions_of_bonding": 3, "is_polar": false, "nearest_neighbours_Å": {"Ir–Ge": 2.4, "U–Ir": 3.21}, "neighbours": {"U": "8 Ir (4 at 3.21 and 4 at 3.31 Å) and 8 Ge (4 at 3.23 and 4 at 3.25 Å) [1 more Ge at 3.88 Å]", "Ir1": "4 Ge at 2.50 Å, 4 Ir at 2.99 Å and 4 U at 3.31 Å", "Ir2": "5 Ge (1 at 2.40 and 4 at 2.47 Å) and 4 U at 3.21 Å", "Ge1": "4 Ir at 2.47 Å, 4 Ge at 2.99 Å and 4 U at 3.25 Å", "Ge2": "5 Ir (1 at 2.40 and 4 at 2.50 Å) and 4 U at 3.23 Å"}, "lowest_mixture_of_other_formulas": [{"formula": "U4Ir7Ge6", "space_group": "Im-3m", "share_of_atoms": 0.739, "formation_energy_eV_per_atom": -0.693, "structure_is_from": "Alexandria"}, {"formula": "Ir4Ge5", "space_group": "P-4c2", "share_of_atoms": 0.157, "formation_energy_eV_per_atom": -0.355, "structure_is_from": "the Materials Project"}, {"formula": "UIrGe2", "space_group": "Immm", "share_of_atoms": 0.104, "formation_energy_eV_per_atom": -0.634, "structure_is_from": "the Materials Project"}], "energy_above_that_mixture_meV_per_atom": -16}, "structure": {"origin_choice": 2, "cell": {"a": 4.23, "c": 10.027}, "sites": [["U", "2c", 0.25, 0.25, 0.2545], ["Ir", "2a", 0.75, 0.25, 0], ["Ir", "2c", 0.25, 0.25, 0.628], ["Ge", "2b", 0.75, 0.25, 0.5], ["Ge", "2c", 0.25, 0.25, 0.8677]], "relaxed_in": "r²SCAN", "before_relaxation": {"source": "a calculated one from the Materials Project", "space_group": "P4/nmm", "origin_choice": 2, "cell": {"a": 4.205, "c": 10.174}, "sites": [["U", "2c", 0.25, 0.25, 0.2571], ["Ir", "2a", 0.75, 0.25, 0], ["Ir", "2c", 0.25, 0.25, 0.6312], ["Ge", "2b", 0.75, 0.25, 0.5], ["Ge", "2c", 0.25, 0.25, 0.8674]]}}, "notes_on_the_results": {"notes": ["Another structure of this formula, one from the Materials Project in space group I4/mmm, lies 25 meV per atom above the crystal.", "The relaxed crystal is itself among the listed phases, one from the Materials Project, and the Materials Project or the COD lists a sample in its space group."]}, "run_times": {"relaxation_and_ground_state": ["r²SCAN single point, 5 runs (10 atoms): from 21 s (64 k-points, spin-polarised) to 95 s (486 k-points, spin-polarised) on 4 vCPUs (AMD EPYC), summing to 4.7 min.", "r²SCAN single point, 9 runs (spin-polarised): from 23 s (20 atoms, 128 k-points, light settings) to 4.2 min (20 atoms, 240 k-points) on 16 vCPUs (AMD EPYC), summing to 12 min.", "r²SCAN relaxation, 5 runs (spin-polarised): from 67 s (10 atoms, 256 k-points, 6 steps) to 5.4 min (20 atoms, 120 k-points, 7 steps) on 16 vCPUs (AMD EPYC), summing to 16 min.", "r²SCAN single point with band energies (10 atoms, 576 k-points, bands at 126 k-points, spin-polarised): 87 s on 16 vCPUs (AMD EPYC).", "r²SCAN single point with density of states (10 atoms, 147 k-points, 1,176-point k-mesh for the density of states, spin-polarised): 35 s on 16 vCPUs (AMD EPYC).", "r²SCAN+SOC single point with density of states (10 atoms, 147 k-points, 1,176-point k-mesh for the density of states): 3.4 min on 16 vCPUs (AMD EPYC).", "Together these used 9.0 vCPU-hours."]}}